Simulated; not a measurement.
{"formula": "AgHg2InTe4", "space_group": "I-42m", "property": "electric field gradients and quadrupole couplings", "method": {"name": "r²SCAN+rVV10", "program": "dft", "known_error": "These runs use's own PAW data, which differ from the ground state's."}, "notes": ["The gradients are for atoms at rest. Vzz is the tensor's principal value of largest size. A coupling is the size of eQVzz/h, for the isotope's tabulated quadrupole moment Q (Stone, IAEA, INDC(NDS)-0833, 2021).", "Spin–orbit coupling is left out, which can move the gradients at and beside Hg, In and Te. In our tests it moved some heavy elements' by next to nothing, and Bi's in Bi₂Se₃ by over half.", "We haven't compared a gradient at Hg with measurement, so the known error doesn't cover it.", "The remaining notes are on the crystal's structure and ground state.", "r²SCAN+rVV10 puts Cu's and Ag's filled d levels too high, so such a compound's gap is typically 0.6 to 1.1 eV too narrow, and can close."], "structure": {"cell": {"a": 6.5, "c": 12.903}, "sites": [["Ag", "2a", 0, 0, 0], ["Hg", "4d", 0, 0.5, 0.25], ["In", "2b", 0, 0, 0.5], ["Te", "8i", 0.2475, 0.2475, 0.1223]], "relaxed_in": "r²SCAN+rVV10", "starting_structure": "a calculated one, made by putting other elements into a structure from the Materials Project or the Crystallography Open Database and relaxing it with the learned potential PET-OMat"}, "values": {"sites": {"Ag": {"Vzz_1e21_V_per_m2": 1.26, "asymmetry": 0.0}, "Hg": {"Vzz_1e21_V_per_m2": -0.65, "asymmetry": 0.0, "Vzz_axis": "along c", "isotope": "201Hg", "quadrupole_coupling_size_MHz": 6.11, "highest_NQR_line_MHz": 3.06}, "In": {"Vzz_1e21_V_per_m2": 0.26, "asymmetry": 0.0, "isotope": "115In", "quadrupole_coupling_size_MHz": 4.8, "highest_NQR_line_MHz": 0.8}, "Te": {"Vzz_1e21_V_per_m2": -18.4, "asymmetry": 0.59}}}, "ground_state": {"method": "r²SCAN+rVV10", "program": "dft", "energy_above_hull_meV_per_atom": 1, "magnetic_order": "none"}, "run_times": {"this_property": ["r²SCAN+rVV10 single point with electric field gradients (8 atoms, 1,600 k-points): 2.6 min on 4 vCPUs (Intel Xeon).", "r²SCAN+rVV10 single point with electric field gradients on a coarser k-mesh as a check (8 atoms, 800 k-points): 1.8 min on 4 vCPUs (Intel Xeon).", "Together these used 18 vCPU-minutes."]}}